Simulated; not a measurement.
{"formula": "Y2Cu3Ag", "space_group": "P4mm", "property": "optical response and colour of a metal", "method": {"name": "r²SCAN", "program": "dft", "known_error": "In our tests on 21 metals, its reflectance near 633 nm missed the measured one by 4 percentage points in the median, but by 19 to 28 in copper, TiN and AuAl₂, and in an earlier test by 38 in VN."}, "notes": ["The spectrum is that of independent particles, without local fields or spin–orbit coupling. The free electrons' damping isn't calculated, but taken as 0.1 eV. The transitions between bands are smeared by 0.1 eV, and their lifetimes, which would smooth peaks and dips, are left out.", "A reflectance is a flat surface's at normal incidence, and the colour is that of its mirror reflection in daylight. They and ε are means over polarisations. The film is free-standing and has that mean ε, and the sunlight is AM1.5G. The sphere is far smaller than the wavelength, and a value for a range is a mean over photon energy.", "r²SCAN puts the filled d bands of Cu too high, so any transitions from them begin too low, in a true metal by some tenths of an eV.", "The lowest plasmon is taken as the first energy at which ε₁ rises through zero with an ε₂ under 2, or under 5 if that zero is sharp. The strongest peak of energy loss can lie far higher. Over 8 eV ε₁ often grazes zero, so the plasmon can be many eV wide, and another zero could have counted. Its energy hasn't been tested against measurement."], "structure": {"cell": {"a": 3.509, "c": 8.965}, "sites": [["Y", "1a", 0, 0, 0], ["Y", "1b", 0.5, 0.5, 0.4811], ["Cu", "1a", 0, 0, 0.3098], ["Cu", "1a", 0, 0, 0.6596], ["Cu", "1b", 0.5, 0.5, 0.1715], ["Ag", "1b", 0.5, 0.5, 0.8059]], "relaxed_in": "r²SCAN", "starting_structure": "a calculated one from the Open Quantum Materials Database"}, "values": {"unscreened_plasma_energy_of_free_electrons_eV": 4.34, "least_unscreened_plasma_energy_over_polarisations_eV": 3.49, "polarisation_of_plasmon_and_onset": "across c", "lowest_plasmon_eV": 11.02, "interband_onset_eV": null, "reflectance_percent": {"450 nm": 48, "550 nm": 49, "633 nm": 48, "650 nm": 47}, "permittivity_at_633_nm": {"ε1": 3.5, "ε2": 17}, "interband_ε2": {"0.5 eV": 17, "0.75 eV": 10, "1 eV": 14, "1.25 eV": 23, "1.5 eV": 17, "2 eV": 17, "3 eV": 11, "5 eV": 7.6}, "colour_CIELAB": {"L*": 75, "a*": -1, "b*": 1, "C*": 1}, "sunlight_absorbed_by_an_opaque_piece_percent": 48, "daylight_through_a_10_nm_film_percent": 27, "width_of_hyperbolic_range_eV": 0.0, "absorption_of_a_small_sphere_in_water_um2_per_um3": {"400 to 700 nm": 17, "700 to 1350 nm": 7.4}, "mean_interband_ε2_from_800_to_2500_nm": 16}, "ground_state": {"method": "r²SCAN", "program": "dft", "energy_above_hull_meV_per_atom": 98, "magnetic_order": "none"}, "notes_on_the_results": {"notes": ["The free electrons' plasma energy is 4.34 eV (4.7 across c and 3.5 along c). The plasmon is given for light polarised across c, where the crystal conducts best. That polarisation's ε₁ first rises through zero at 1.07 eV, but with an ε₂ of 16 that is too damped to count as a plasmon. The lowest zero that is sharp, or has little loss, is the plasmon at 11.02 eV.", "Up to 8 eV, the mean ε₂ of the transitions between bands has a local peak of 24 at 1.3 eV. For light polarised across c, the ε₂ of the transitions between bands is already over 1 at 0.3 eV, the lowest energy that is looked at, so no onset is given. A clear window, in which it stays under 1 just above the plasmon, is looked for only where the plasmon lies under 5 eV.", "The absorption of a small sphere of it in water has no strong, clear peak between 0.5 and 5 eV, but rises to 68 μm² per μm³ by 5 eV. The sphere's plasmon needs ε₁ near −3.5 and a small ε₂.", "From 2.43 eV to 3.51 eV, ε₁ is negative for one polarisation and positive for another, and that is the widest of several such stretches. But to count as hyperbolic it has to be larger in size than ε₂ in both, and no such range is 0.05 eV wide. Within that stretch it comes nearest at 2.88 eV, where ε is 2.0 + 12i across c and −5.2 + 12i along c."]}, "run_times": {"this_property": ["r²SCAN single point with independent-particle optics (6 atoms, 576 k-points, 93 bands, k·p interpolation between the k-points): 91 s on 4 vCPUs (Intel Xeon)."]}}